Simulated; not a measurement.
{"formula": "Ti3NbB4", "space_group": "Pm", "property": "optical response and colour of a metal", "method": {"name": "r²SCAN", "program": "dft", "known_error": "In our tests on 21 metals, its reflectance near 633 nm missed the measured one by 4 percentage points in the median, but by 19 to 28 in copper, TiN and AuAl₂, and in an earlier test by 38 in VN."}, "notes": ["The spectrum is that of independent particles, without local fields or spin–orbit coupling. The free electrons' damping isn't calculated, but taken as 0.1 eV. The transitions between bands are smeared by 0.1 eV, and their lifetimes, which would smooth peaks and dips, are left out.", "A reflectance is a flat surface's at normal incidence, and the colour is that of its mirror reflection in daylight. They and ε are means over polarisations. The film is free-standing and has that mean ε, and the sunlight is AM1.5G. The sphere is far smaller than the wavelength, and a value for a range is a mean over photon energy.", "The lowest plasmon is taken as the first energy at which ε₁ rises through zero with an ε₂ under 2, or under 5 if that zero is sharp. The strongest peak of energy loss can lie far higher. Over 8 eV ε₁ often grazes zero, so the plasmon can be many eV wide, and another zero could have counted. Its energy hasn't been tested against measurement."], "structure": {"cell": {"a": 4.606, "b": 3.066, "c": 6.127, "beta": 90.08}, "sites": [["Ti", "1a", 0, 0, 0], ["Ti", "1a", 0.2553, 0, 0.4985], ["Ti", "1b", 0.502, 0.5, 0.1455], ["Nb", "1b", 0.7549, 0.5, 0.6454], ["B", "1a", 0.4716, 0, 0.8552], ["B", "1a", 0.7792, 0, 0.3483], ["B", "1b", 0.2751, 0.5, 0.7946], ["B", "1b", 0.9784, 0.5, 0.2904]], "relaxed_in": "r²SCAN", "starting_structure": "a guess, made by putting other elements into another crystal's structure, and relaxing or resizing it with learned potentials"}, "values": {"unscreened_plasma_energy_of_free_electrons_eV": 4.24, "least_unscreened_plasma_energy_over_polarisations_eV": 3.05, "polarisation_of_plasmon_and_onset": "in the direction in which the crystal conducts best", "lowest_plasmon_eV": 21.44, "interband_onset_eV": null, "reflectance_percent": {"450 nm": 48, "550 nm": 49, "633 nm": 49, "650 nm": 49}, "permittivity_at_633_nm": {"ε1": 8.3, "ε2": 20}, "interband_ε2": {"0.5 eV": 30, "0.75 eV": 17, "1 eV": 14, "1.25 eV": 15, "1.5 eV": 18, "2 eV": 20, "3 eV": 16, "5 eV": 11}, "colour_CIELAB": {"L*": 75, "a*": -1, "b*": 1, "C*": 1}, "sunlight_absorbed_by_an_opaque_piece_percent": 48, "daylight_through_a_10_nm_film_percent": 23, "width_of_hyperbolic_range_eV": 0.0, "absorption_of_a_small_sphere_in_water_um2_per_um3": {"400 to 700 nm": 12, "700 to 1350 nm": 5.5}, "mean_interband_ε2_from_800_to_2500_nm": 17}, "ground_state": {"method": "r²SCAN", "program": "dft", "energy_above_hull_meV_per_atom": 1, "magnetic_order": "none"}, "notes_on_the_results": {"notes": ["The free electrons' plasma energy is 4.24 eV (5.8 along b, 3.4 along a and 3.1 along c). The plasmon is given for light polarised in the direction in which the crystal conducts best. That polarisation's ε₁ first rises through zero at 1.42 eV, but with an ε₂ of 16 that is too damped to count as a plasmon. The lowest zero that is sharp, or has little loss, is the plasmon at 21.44 eV.", "Up to 8 eV, the mean ε₂ of the transitions between bands has a local peak of 20 at 1.9 eV. For light polarised in the direction in which the crystal conducts best, the ε₂ of the transitions between bands is already over 1 at 0.3 eV, the lowest energy that is looked at, so no onset is given. A clear window, in which it stays under 1 just above the plasmon, is looked for only where the plasmon lies under 5 eV.", "At 633 nm, depending on the polarisation, the reflectance runs from 45 to 52%, a contrast of 7 points.", "The absorption of a small sphere of it in water has no strong, clear peak between 0.5 and 5 eV, but rises to 41 μm² per μm³ by 5 eV. The sphere's plasmon needs ε₁ near −3.5 and a small ε₂.", "From 0.81 eV to 1.42 eV, ε₁ is negative for one polarisation and positive for another, and that is the widest of several such stretches. But to count as hyperbolic it has to be larger in size than ε₂ in both, and no such range is 0.05 eV wide. Within that stretch it comes nearest at 1.07 eV, where ε is −11 + 15i along b and 11 + 15i at 33° from a."]}, "run_times": {"this_property": ["r²SCAN single point with independent-particle optics (8 atoms, 700 k-points, 50 empty bands, k·p interpolation between the k-points): 21 min on 4 vCPUs (AMD EPYC)."]}}